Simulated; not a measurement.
{"formula": "MgB12C2", "space_group": "C2/c", "property": "effective masses", "method": {"name": "r²SCAN without spin–orbit coupling or phonons, as the bare bands' conductivity masses, averaged over each edge's carriers at 300 K", "program": "The DFT code and BoltzTraP2 26.3.1", "known_error": "In our tests against HSE06 with spin–orbit coupling, r²SCAN's mean masses were 8% off for the electrons of 12 semiconductors and 13% off for the holes of nine, which were mostly too light."}, "notes": ["A carrier's mass is the harmonic mean over directions.", "The distance to the next band is the least at one k-point, among the states within 0.1 eV of the edge.", "Coordinates of k are in the reciprocal axes of the conventional cell.", "The remaining notes are on the crystal's structure and ground state.", "The gap in r²SCAN is typically 20 to 30% too narrow, by our tests."], "structure": {"cell": {"a": 7.243, "b": 8.759, "c": 7.239, "beta": 105.33}, "sites": [["Mg", "4e", 0, 0.1672, 0.25], ["B", "8f", 0.0752, 0.2529, 0.9786], ["B", "8f", 0.103, 0.083, 0.8523], ["B", "8f", 0.1026, 0.4239, 0.8534], ["B", "8f", 0.1303, 0.3611, 0.6201], ["B", "8f", 0.1312, 0.1442, 0.6184], ["B", "8f", 0.2283, 0.2504, 0.8254], ["C", "8f", 0.2471, 0.0406, 0.4977]], "relaxed_in": "r²SCAN", "starting_structure": "a calculated one from the Open Quantum Materials Database"}, "values": {"electron_mass_mₑ": 0.43, "electron_masses_by_direction_mₑ": {"along [101]": 0.33, "along b": 0.36, "along [10−1]": 0.85}, "electron_density_of_states_mass_mₑ": 0.45, "effective_density_of_conduction_states_at_300_K_per_cm3": 7.6e+18, "conduction_bottom_at": "zone-boundary point k = (0, 1, 0)", "distance_to_the_next_conduction_band_eV": 0.37, "hole_mass_mₑ": 0.66, "hole_masses_by_direction_mₑ": {"along [101]": 0.26, "along b": 2.0, "along [10−1]": 4.0}, "hole_density_of_states_mass_mₑ": 2.0, "effective_density_of_valence_states_at_300_K_per_cm3": 7e+19, "valence_top_at": "near k = (0, 0.49, 0)", "distance_to_the_next_valence_band_eV": 0.25}, "ground_state": {"method": "r²SCAN", "program": "dft", "energy_above_hull_meV_per_atom": 0, "magnetic_order": "none"}, "run_times": {"this_property": ["r²SCAN single point with band energies, 5 runs (30 atoms, 45 k-points): from 9 s (bands at 78 k-points) to 21 s (bands at 298 k-points) on 16 vCPUs (AMD EPYC), summing to 83 s.", "r²SCAN single point with band energies (30 atoms, 45 k-points, bands at 1 k-point): 9 s on 4 vCPUs (AMD EPYC).", "BoltzTraP2, band interpolation and Boltzmann transport (30 atoms, 5 bands, 594 irreducible k-points): 8 s on 4 vCPUs (AMD EPYC).", "Together these used 23 vCPU-minutes."]}}